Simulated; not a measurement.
{"formula": "CdC12N2H10Br2", "space_group": "P-1", "property": "one free layer's structure and bands, and the energy to peel it off the crystal", "method": {"name": "r²SCAN+rVV10, with HSE06 for the gap that is marked so", "program": "dft", "known_error": "In our tests its exfoliation energies lay within the wide scatter of measurements for three crystals and 35% under the one measurement for a fourth, the gaps of 11 monolayers were on average a fifth narrower than tunnelling spectra give on a substrate (which itself narrows them), and the ionisation energies of three dichalcogenides were within 0.15 eV of the usual values on a substrate, so that with the narrow gaps their affinities came out 0.4 to 0.6 eV too large, while wide-gap BN's ionisation energy was 1.5 eV too small. Those tests were all without HSE06."}, "notes": ["Here k is in the reciprocal vectors of the layer's cell.", "The layer's values leave out spin–orbit coupling.", "The shortest contact between the crystal's layers is H–H.", "The layer was relaxed with about 14 Å of vacuum between its images, keeping its symmetry, and wasn't tested for distortions or unstable vibrations. Its cell is converged to about 0.3% by its stress, with any steps made between relaxations in fixed cells.", "The space group and the ground state are the bulk crystal's, as are the sizes of the errors in the later notes, though their warnings about the method hold for the layer too.", "The remaining notes are on the crystal's structure and ground state.", "The gap in r²SCAN+rVV10 is typically 20 to 30% too narrow, by our tests."], "caution": "Some of these results are doubtful; see the notes after them.", "structure": {"free_layer": {"layer_group_in_its_standard_setting": "p-1", "cell": {"a": 3.852, "b": 14.076, "gamma": 101.28}, "columns": ["element", "x", "y", "height_Å"], "atoms": [["N", 0.9002, 0.8267, -0.048], ["N", 0.0998, 0.1733, 0.048], ["H", 0.7578, 0.6469, -2.301], ["H", 0.7581, 0.823, -2.03], ["H", 0.9611, 0.1822, -1.927], ["H", 0.9435, 0.3568, -1.846], ["H", 0.8222, 0.4959, -1.374], ["H", 0.1778, 0.5041, 1.374], ["H", 0.0565, 0.6432, 1.846], ["H", 0.0389, 0.8178, 1.927], ["H", 0.2419, 0.177, 2.03], ["H", 0.2422, 0.3531, 2.301], ["Cd", 0.0, 0.0, 0.0], ["C", 0.8226, 0.6819, -1.343], ["C", 0.8217, 0.7796, -1.202], ["C", 0.0217, 0.2234, -1.011], ["C", 0.0104, 0.3208, -0.952], ["C", 0.9309, 0.5275, -0.436], ["C", 0.9151, 0.6291, -0.258], ["C", 0.0849, 0.3709, 0.258], ["C", 0.0691, 0.4725, 0.436], ["C", 0.9897, 0.6792, 0.952], ["C", 0.9783, 0.7766, 1.011], ["C", 0.1782, 0.2204, 1.202], ["C", 0.1774, 0.3182, 1.343], ["Br", 0.4941, 0.9993, -1.976], ["Br", 0.5059, 0.0007, 1.976]], "relaxed_in": "r²SCAN+rVV10"}, "bulk_crystal": {"cell": {"a": 3.866, "b": 8.739, "c": 9.343, "alpha": 77.65, "beta": 86.9, "gamma": 82.24}, "sites": [["N", "2i", 0.0608, 0.8333, 0.8277], ["H", "2i", 0.1381, 0.3499, 0.0294], ["H", "2i", 0.1403, 0.5176, 0.2108], ["H", "2i", 0.176, 0.6258, 0.3904], ["H", "2i", 0.2823, 0.8492, 0.4724], ["H", "2i", 0.2613, 1.003, 0.6696], ["Cd", "1a", 0, 0, 0], ["C", "2i", 0.0447, 0.3107, 0.141], ["C", "2i", 0.0653, 0.5687, 0.4943], ["C", "2i", 0.0467, 0.4035, 0.2435], ["C", "2i", 0.068, 0.6528, 0.6122], ["C", "2i", 0.1862, 0.8012, 0.5819], ["C", "2i", 0.1757, 0.8869, 0.6908], ["Br", "2i", 0.5285, 0.8109, 0.1658]], "relaxed_in": "r²SCAN+rVV10", "starting_structure": "a measured one from the Crystallography Open Database"}}, "values": {"exfoliation_energy_meV_per_Å2": 18.6, "exfoliation_energy_meV_per_atom": 37, "layer_band_gap_eV": 1.65, "layer_gap_is_direct": null, "layer_least_direct_gap_eV": 1.65, "layer_least_direct_gap_at": "k = (0, 0.5)", "layer_band_gap_hse06_eV": 2.41, "layer_ionisation_energy_eV": 5.28, "layer_electron_affinity_eV": 3.63, "layer_magnetic_order": "none", "layer_thickness_between_outermost_nuclei_Å": 4.6, "layer_strain_when_freed_percent": {"least": -4.6, "greatest": 3.1}, "layer_spacing_in_the_crystal_Å": 5.65, "shortest_contact_between_layers_Å": 2.48}, "ground_state": {"method": "r²SCAN+rVV10", "program": "dft", "energy_above_hull_meV_per_atom": 191, "magnetic_order": "none"}, "notes_on_the_results": {"notes": ["The layer changes its shape when it's freed, with atoms moving by up to 0.5 Å.", "The layer's gap comes out indirect, with its valence top at Γ and its conduction bottom at k = (0, 0.5), but by under 0.1 eV, too little for the method to settle.", "In HSE06, by the DFT code, at the same positions and without spin–orbit coupling, the layer's gap is 2.41 eV, direct or nearly so. The crystal's gap in HSE06 is 3.19 eV."]}, "run_times": {"this_property": ["r²SCAN+rVV10 single point, 11 runs (27 atoms): from 6 s to 12 s (both of those: 60 k-points) on 16 vCPUs (AMD EPYC), summing to 97 s.", "r²SCAN+rVV10 relaxation in a fixed cell, 9 runs (27 atoms): from 14 s (12 k-points, cell with vacuum, 7 steps) to 29 s (12 k-points, cell with vacuum, 9 steps) on 16 vCPUs (AMD EPYC), summing to 2.8 min.", "r²SCAN+rVV10 single point with band energies, 2 runs (27 atoms, 12 k-points, cell with vacuum): 16 s (bands at 54 k-points) and 30 s (bands at 59 k-points) on 16 vCPUs (AMD EPYC).", "HSE06 single point with band energies (27 atoms, 6 k-points, bands at 7 k-points, cell with vacuum): 43 s on 32 vCPUs (AMD EPYC).", "HSE06 single point with band energies (27 atoms, 36 k-points, bands at 1 k-point): 26 s on 16 vCPUs (AMD EPYC).", "Together these used 1.9 vCPU-hours."]}}